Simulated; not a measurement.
{"series": "Monolayers with Y on the site of a cation beside a vacancy on the site of an anion", "what_changes": "the host", "about": "These values are gathered from the members' own records, and the series may have further members that aren't given here. A pair of members is compared in the methods that have both. The methods disagree on it if two put it in opposite orders, each by more than any stated margin, and it's otherwise too close to tell if one is within that margin. Signs are counted likewise. A percentage is null where the mean size is within the margin. Agreement between methods doesn't show that they're right.", "quantities": [{"quantity": "the neutral defect's formation energy, with every element from its own phase, in eV", "methods_and_checks": ["Plane-wave DFT, of single defects or pairs in free-standing monolayers, in cells of 72 to 252 sites at Γ, with no spin–orbit coupling. Each charge's lowest shape and spin was searched for, and charged cells are corrected to a lone defect. HSE06, r²SCAN+rVV10 and rev-vdW-DF2 are relaxed on their own lattices. The screened hybrid, whose exact exchange follows the sheet's screening, is a single point on HSE06's structure. X_Y is X on a site of Y, v a vacancy, ad an adatom and i an interstitial. The levels missed their lab check, by about 15% of the gap against 12 that were measured on substrates, and ordered those no better than chance. HSE06's type of doping was right in 24 of 26 cases. No formation energy was checked against a measurement."], "members": [{"member": "Y_Mo–v_S in MoS₂", "HSE06": 3.45, "r²SCAN+rVV10": 3.15, "rev-vdW-DF2": 3.27}, {"member": "Y_W–v_S in WS₂", "HSE06": 3.49, "r²SCAN+rVV10": 3.13, "rev-vdW-DF2": 3.22}, {"member": "Y_Mo–v_Se in MoSe₂", "HSE06": 2.46, "r²SCAN+rVV10": 2.23, "rev-vdW-DF2": 2.39}, {"member": "Y_Mo–v_Te in MoTe₂", "HSE06": 1.12, "r²SCAN+rVV10": 1.01, "rev-vdW-DF2": 1.24}, {"member": "Y_Hf–v_S in HfS₂", "note": "A carrier spreads over the cell, so this value depends on the cell's size. In r²SCAN+rVV10 it moves by +0.15 eV from Γ to the zone's boundary.", "HSE06": 2.67, "r²SCAN+rVV10": 2.7, "rev-vdW-DF2": 2.3}], "agreement": {"margin": 0.1, "all methods": {"on_each_member's_sign": {"agree": 5, "disagree": 0}, "on_each_pair's_order": {"agree": 8, "disagree": 0, "too_close_to_tell": 2}}, "r²SCAN+rVV10 against HSE06": {"on_each_member's_sign": {"agree": 5, "disagree": 0}, "on_each_pair's_order": {"agree": 9, "disagree": 0, "too_close_to_tell": 1}, "mean_difference": -0.194, "mean_absolute_difference_as_percent_of_the_mean_size": 7.8, "mean_absolute_difference_in_changes_between_members_as_percent_of_their_mean_size": 16.9}, "rev-vdW-DF2 against HSE06": {"on_each_member's_sign": {"agree": 5, "disagree": 0}, "on_each_pair's_order": {"agree": 8, "disagree": 0, "too_close_to_tell": 2}, "mean_difference": -0.154, "mean_absolute_difference_as_percent_of_the_mean_size": 7.7, "mean_absolute_difference_in_changes_between_members_as_percent_of_their_mean_size": 20.6}}}, {"quantity": "the (+1/0) level, in eV above the middle of each method's own gap", "methods_and_checks": ["Plane-wave DFT, of single defects or pairs in free-standing monolayers, in cells of 72 to 252 sites at Γ, with no spin–orbit coupling. Each charge's lowest shape and spin was searched for, and charged cells are corrected to a lone defect. HSE06, r²SCAN+rVV10 and rev-vdW-DF2 are relaxed on their own lattices. The screened hybrid, whose exact exchange follows the sheet's screening, is a single point on HSE06's structure. X_Y is X on a site of Y, v a vacancy, ad an adatom and i an interstitial. The levels missed their lab check, by about 15% of the gap against 12 that were measured on substrates, and ordered those no better than chance. HSE06's type of doping was right in 24 of 26 cases. No formation energy was checked against a measurement."], "members": [{"member": "Y_Mo–v_S in MoS₂", "note": "HSE06's gap is 2.22 eV.", "HSE06": -1.01, "screened hybrid": -0.98, "r²SCAN+rVV10": -0.97, "rev-vdW-DF2": -0.91}, {"member": "Y_W–v_S in WS₂", "note": "HSE06's gap is 2.36 eV.", "HSE06": -1.14, "screened hybrid": -1.12, "r²SCAN+rVV10": -1.07, "rev-vdW-DF2": -1.03}, {"member": "Y_Mo–v_Se in MoSe₂", "note": "HSE06's gap is 1.98 eV.", "HSE06": -1.0, "screened hybrid": -0.97, "r²SCAN+rVV10": -0.92, "rev-vdW-DF2": -0.85}, {"member": "Y_Mo–v_Te in MoTe₂", "note": "HSE06's gap is 1.57 eV.", "HSE06": -0.83, "screened hybrid": -0.79, "r²SCAN+rVV10": -0.75, "rev-vdW-DF2": -0.66}, {"member": "Y_Hf–v_S in HfS₂", "note": "HSE06's gap is 2.18 eV. A carrier spreads over the cell, so this is a shallow, band-like level whose depth is mostly set by the cell's size, above all in the screened hybrid. In r²SCAN+rVV10 it moves by +0.07 eV from Γ to the zone's boundary.", "HSE06": 0.83, "screened hybrid": 0.85, "r²SCAN+rVV10": 0.59, "rev-vdW-DF2": 0.4}], "agreement": {"margin": 0.1, "all methods": {"on_each_member's_sign": {"agree": 5, "disagree": 0}, "on_each_pair's_order": {"agree": 8, "disagree": 0, "too_close_to_tell": 2}}, "screened hybrid against HSE06": {"on_each_member's_sign": {"agree": 5, "disagree": 0}, "on_each_pair's_order": {"agree": 9, "disagree": 0, "too_close_to_tell": 1}, "mean_difference": 0.028, "mean_absolute_difference_as_percent_of_the_mean_size": 2.9, "mean_absolute_difference_in_changes_between_members_as_percent_of_their_mean_size": 1.2}, "r²SCAN+rVV10 against HSE06": {"on_each_member's_sign": {"agree": 5, "disagree": 0}, "on_each_pair's_order": {"agree": 8, "disagree": 0, "too_close_to_tell": 2}, "mean_difference": 0.006, "mean_absolute_difference_as_percent_of_the_mean_size": 10.6, "mean_absolute_difference_in_changes_between_members_as_percent_of_their_mean_size": 16.5}, "rev-vdW-DF2 against HSE06": {"on_each_member's_sign": {"agree": 5, "disagree": 0}, "on_each_pair's_order": {"agree": 9, "disagree": 0, "too_close_to_tell": 1}, "mean_difference": 0.02, "mean_absolute_difference_as_percent_of_the_mean_size": 20.0, "mean_absolute_difference_in_changes_between_members_as_percent_of_their_mean_size": 30.3}}}, {"quantity": "the (0/-1) level, in eV above the middle of each method's own gap", "methods_and_checks": ["Plane-wave DFT, of single defects or pairs in free-standing monolayers, in cells of 72 to 252 sites at Γ, with no spin–orbit coupling. Each charge's lowest shape and spin was searched for, and charged cells are corrected to a lone defect. HSE06, r²SCAN+rVV10 and rev-vdW-DF2 are relaxed on their own lattices. The screened hybrid, whose exact exchange follows the sheet's screening, is a single point on HSE06's structure. X_Y is X on a site of Y, v a vacancy, ad an adatom and i an interstitial. The levels missed their lab check, by about 15% of the gap against 12 that were measured on substrates, and ordered those no better than chance. HSE06's type of doping was right in 24 of 26 cases. No formation energy was checked against a measurement."], "members": [{"member": "Y_Mo–v_S in MoS₂", "note": "HSE06's gap is 2.22 eV.", "HSE06": -0.09, "screened hybrid": -0.06, "r²SCAN+rVV10": -0.07, "rev-vdW-DF2": -0.12}, {"member": "Y_W–v_S in WS₂", "note": "HSE06's gap is 2.36 eV.", "HSE06": -0.14, "screened hybrid": -0.11, "r²SCAN+rVV10": -0.1, "rev-vdW-DF2": -0.18}, {"member": "Y_Mo–v_Se in MoSe₂", "note": "HSE06's gap is 1.98 eV.", "HSE06": -0.11, "screened hybrid": -0.08, "r²SCAN+rVV10": -0.07, "rev-vdW-DF2": -0.11}, {"member": "Y_Mo–v_Te in MoTe₂", "note": "HSE06's gap is 1.57 eV.", "HSE06": -0.08, "screened hybrid": -0.05, "r²SCAN+rVV10": -0.06, "rev-vdW-DF2": -0.09}, {"member": "Y_Hf–v_S in HfS₂", "note": "HSE06's gap is 2.18 eV. A carrier spreads over the cell at one of the two charges, so this value depends on the cell's size.", "HSE06": 1.6, "screened hybrid": 1.5}], "agreement": {"margin": 0.1, "all methods": {"on_each_member's_sign": {"agree": 1, "disagree": 0, "too_close_to_tell": 4}, "on_each_pair's_order": {"agree": 4, "disagree": 0, "too_close_to_tell": 6}}, "screened hybrid against HSE06": {"on_each_member's_sign": {"agree": 2, "disagree": 0, "too_close_to_tell": 3}, "on_each_pair's_order": {"agree": 4, "disagree": 0, "too_close_to_tell": 6}, "mean_difference": 0.004, "mean_absolute_difference_as_percent_of_the_mean_size": 10.9, "mean_absolute_difference_in_changes_between_members_as_percent_of_their_mean_size": 7.4}, "r²SCAN+rVV10 against HSE06": {"on_each_member's_sign": {"agree": 0, "disagree": 0, "too_close_to_tell": 4}, "on_each_pair's_order": {"agree": 0, "disagree": 0, "too_close_to_tell": 6}, "mean_difference": 0.03, "mean_absolute_difference_as_percent_of_the_mean_size": 28.6, "mean_absolute_difference_in_changes_between_members_as_percent_of_their_mean_size": null}, "rev-vdW-DF2 against HSE06": {"on_each_member's_sign": {"agree": 2, "disagree": 0, "too_close_to_tell": 2}, "on_each_pair's_order": {"agree": 0, "disagree": 0, "too_close_to_tell": 6}, "mean_difference": -0.02, "mean_absolute_difference_as_percent_of_the_mean_size": 19.0, "mean_absolute_difference_in_changes_between_members_as_percent_of_their_mean_size": null}}}]}